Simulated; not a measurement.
{"step": "Si–H + HF → Si–F + H₂", "site": "a dangling bond on Si, backed by three N", "place": "5.1 Å into the amorphous Si₃N₄ from interface 2, the N face, (000-1), of GaN under Si₃N₄", "stack": "Si₃N₄ on the polar faces of GaN", "series": ["a molecule that takes the H off one passivated site (at H166, a dangling bond on Si, backed by three N) in a stack of Si₃N₄ on the polar faces of GaN, by the molecule", "the step X–H + HF → X–F + H₂ (X is the site's own atom), at the dangling bonds in a stack of Si₃N₄ on the polar faces of GaN", "X–H + HF → X–F + H₂ (X is the site's own atom), at the dangling bond that H166 leaves in a stack of Si₃N₄ on the polar faces of Al₀.₂₅Ga₀.₇₅N, and in stacks of the same bonding, by the channel's share of Al"], "model": "The clean cell has 292 atoms and is 11.5 × 11.5 Å in the plane. It repeats 12 Å of GaN and 11 Å of amorphous Si₃N₄, with no vacuum. In the plane the GaN has r²SCAN's lattice constant (a = 3.184 Å). The film is one small network of about 3.0 g/cm³, which stands in for the glass. 10% of its atoms are H, which its band edges and permittivity leave out. Interface 1 has 13 Ga–N bonds to the film. Interface 2 has seven N–Si bonds to the film, with three threefold N atoms left unbonded to it. Both faces' bonding was chosen by counting electrons, to fill every bond and to offset the crystal's polarisation. In r²SCAN the highest filled level, which lies mostly on N in the film, is 0.4 eV over the channel's valence edge. The cell has one twofold N atom, five fourfold N atoms and one fivefold Si atom. The cell is one of 48 networks that were annealed by switching bonds under a model of springs, with 21 H atoms on chosen sorts of site. The learned potential PET-MAD relaxed the lowest, and r²SCAN chose among eight for a low energy, a clean gap, a small field in the channel and a usual density. The cell was aged until 47 anneals and pushes with PET-MAD proposed nothing that r²SCAN put 0.01 eV lower. r²SCAN then relaxed its atoms and its period. A real interface has many local structures, and this is only one.", "method": "Plane-wave PAW DFT in our DFT code, with waves that fade out about a cutoff of 510 eV and end at 561, the one k-point (¼, ¼, ¼) and 0.01 eV of Gaussian smearing. A model of springs sketched routes for this step, with its possible partners and the sides from which they meet. A learned potential followed those, and proposed 2 routes. The meta-GGA r²SCAN took a single point at each one's top, and relaxed the ends of the lowest 1, with all atoms free in a fixed lattice. It ran a climbing-image nudged elastic band of five inner images on 1 of them. The screened hybrid HSE06 then relaxed that route's ends and band again. The values in the double range-separated hybrid HISS are single points on HSE06's structures. The values in r²SCAN+rVV10 and the GGA RPBE are single points on r²SCAN's structures. The periodic images of each stage's fitted dipole are removed by this study's own model of layered dielectrics. Every functional's start, top and end were solved with a search for lower electronic states. This is one step at one site of one model, and another mechanism can be lower. The energies have no vibrations, tunnelling or temperature.", "known_errors": "Against 10 measured activation energies of H₂'s reaction with dangling bonds and of the H's loss, with zero-point terms, HSE06 was 0.35 eV off on average (16% of their size). That missed our marks, but beat predicting no change between like cases. The others' mean misses were: HISS 0.36 eV (17%), r²SCAN 0.39 eV (18%). At the Si and Ge of a channel, its barriers counted from H₂ in the gas were on average 0.33 eV too low (21%), and its energies to free an H atom 0.48 eV too high (18%). Some of the measured barriers count from H₂ dissolved in the oxide, which could move that first error by 0.1 eV (6%) either way. Those are all in Si, SiGe, SiC or SiO₂, and no other material's, passivant's or step's energy was checked. In 162 cases drawn at random, a wider search from another seed found a top over 0.1 eV lower in r²SCAN for 11, by up to 1.05 eV (65% of its barrier). In 124 cases, VASP's r²SCAN barrier on the same structures differed by 0.01 eV on average (0.9%). A site alone was relaxed once from the clean stack's structure, with no search for lower forms. ", "conventions": "The reaction energy is the end's less the start's. Each is this route's own local minimum, with the reactants or the products side by side, and their lowest form can lie well under it. Atoms keep their numbers in the clean stack, but for added ones and the site's own H, which follow those, and z runs across the layers. Each near atom is given in one periodic image, so a bond may cross the cell's edge. An IAO charge is an atom's charge in our DFT code's intrinsic atomic orbitals.", "bonds_in_HSE06": {"broken": ["Si165–H293", "F294–H295"], "formed": ["Si165–F294", "H293–H295"]}, "barrier_eV": {"HSE06": 1.75, "HISS": 1.88, "r²SCAN": 1.69, "r²SCAN+rVV10": 1.69, "RPBE": 1.58}, "reverse_barrier_eV": {"HSE06": 0.75, "HISS": 0.85, "r²SCAN": 0.7, "r²SCAN+rVV10": 0.68, "RPBE": 0.57}, "reaction_energy_eV": {"HSE06": 1.0, "HISS": 1.03, "r²SCAN": 1.0, "r²SCAN+rVV10": 1.01, "RPBE": 1.0}, "eV over the neutral passivated site alone and HF in the gas": {"start": {"HSE06": 0.23, "HISS": 0.14, "r²SCAN": 0.02, "r²SCAN+rVV10": -0.17, "RPBE": 0.72}, "top": {"HSE06": 1.98, "HISS": 2.03, "r²SCAN": 1.71, "r²SCAN+rVV10": 1.52, "RPBE": 2.29}, "end": {"HSE06": 1.23, "HISS": 1.17, "r²SCAN": 1.02, "r²SCAN+rVV10": 0.84, "RPBE": 1.72}}, "eV over the neutral passivated site alone and H₂ in the gas": {"start": {"HSE06": 1.31, "HISS": 1.3, "r²SCAN": 1.35, "r²SCAN+rVV10": 1.22, "RPBE": 1.62}, "top": {"HSE06": 3.05, "HISS": 3.18, "r²SCAN": 3.04, "r²SCAN+rVV10": 2.92, "RPBE": 3.2}, "end": {"HSE06": 2.31, "HISS": 2.33, "r²SCAN": 2.34, "r²SCAN+rVV10": 2.24, "RPBE": 2.62}}, "reaction_energy_between_the_separated_parts_eV": {"HSE06": -1.07, "HISS": -1.16, "r²SCAN": -1.32, "r²SCAN+rVV10": -1.39, "RPBE": -0.9}, "agreement_of_the_functionals": {"spread_of_the_barrier": "0.30 eV, or 17% of HSE06's barrier", "all_give_the_reaction_energy_one_sign": true}, "paths": {"HSE06": {"distance_along_it_angstrom": [0.0, 1.0, 2.09, 2.89, 3.37, 3.91, 4.72], "uncorrected_energy_eV": [0.0, 0.4, 1.75, 1.17, 1.07, 1.09, 1.0], "lengths_angstrom": {"Si165–H293": [1.46, 1.48, 1.7, 2.2, 2.37, 2.62, 2.23], "Si165–F294": [2.9, 2.44, 1.86, 1.63, 1.61, 1.61, 1.6], "H293–H295": [2.18, 1.79, 0.94, 0.74, 0.75, 0.74, 0.75], "F294–H295": [0.98, 0.94, 1.2, 1.7, 1.74, 1.57, 2.08]}}, "r²SCAN": {"distance_along_it_angstrom": [0.0, 0.73, 1.44, 2.22, 3.17, 3.77, 4.51], "uncorrected_energy_eV": [0.0, 0.16, 0.73, 1.69, 1.1, 1.07, 1.0], "lengths_angstrom": {"Si165–H293": [1.46, 1.46, 1.5, 1.69, 2.27, 2.54, 2.21], "Si165–F294": [2.92, 2.55, 2.37, 1.88, 1.62, 1.62, 1.6], "H293–H295": [2.17, 2.04, 1.53, 0.93, 0.74, 0.74, 0.75], "F294–H295": [1.0, 0.97, 0.94, 1.21, 1.72, 1.6, 2.08]}}}, "hydrogen's_vibrations_in_r²SCAN": {"moving_atoms_with_all_others_held": ["H293", "H295"], "harmonic_modes_per_cm": {"start": [827, 959, 999, 1101, 2329, 2443], "top": ["667i", 525, 999, 1164, 1659, 2275], "end": [482, 581, 793, 984, 1060, 4208]}, "zero_point_energy_to_add_eV": {"barrier": {"H": -0.126, "D": -0.089}, "reverse_barrier": {"H": -0.092, "D": -0.065}, "reaction_energy": {"H": -0.034, "D": -0.024}}}, "rates": {"about": "Estimates as (kT/h) exp(−barrier/kT), with any zero-point term above, and with no entropy or tunnelling. They are for atoms that already lie as at that end, so the supply of a reactant isn't in them. A barrier under 0.15 eV has none, nor has a path with no top between its ends, or an end that is held or that lies over a dip. The isotope ratio is from the harmonic partition functions of the modes above. An error of 0.1 eV is a factor of 18 at 125 °C, and of 6 at 400 °C.", "forward at 125 °C": {"log10_per_second": {"HSE06": -7.6, "HISS": -9.3, "r²SCAN": -6.9, "r²SCAN+rVV10": -6.9, "RPBE": -5.5}, "spread_in_decades": 3.8, "rate_over_that_with_D_for_every_moving_H": 2.9}, "forward at 400 °C": {"log10_per_second": {"HSE06": 1.0, "HISS": 0.0, "r²SCAN": 1.4, "r²SCAN+rVV10": 1.4, "RPBE": 2.3}, "spread_in_decades": 2.3, "rate_over_that_with_D_for_every_moving_H": 2.0}, "reverse at 125 °C": {"log10_per_second": {"HSE06": 4.6, "HISS": 3.3, "r²SCAN": 5.2, "r²SCAN+rVV10": 5.5, "RPBE": 6.9}, "spread_in_decades": 3.6, "rate_over_that_with_D_for_every_moving_H": 2.7}, "reverse at 400 °C": {"log10_per_second": {"HSE06": 8.2, "HISS": 7.5, "r²SCAN": 8.6, "r²SCAN+rVV10": 8.7, "RPBE": 9.6}, "spread_in_decades": 2.1, "rate_over_that_with_D_for_every_moving_H": 2.1}}, "electrons_in_HSE06": {"gap of GaN, eV": 3.21, "start": {"iao_charges": {"H293": -0.14, "F294": -0.55, "H295": 0.41, "Si165": 1.26}}, "top": {"iao_charges": {"H293": -0.19, "F294": -0.49, "H295": 0.34, "Si165": 1.48}}, "end": {"iao_charges": {"H293": 0.0, "F294": -0.53, "H295": 0.07, "Si165": 1.59}}}, "ends_in_HSE06": {"start": [{"atom": "H293", "bonds_angstrom": {"Si165": 1.46}}, {"atom": "F294", "bonds_angstrom": {"H295": 0.983}}, {"atom": "H295", "bonds_angstrom": {"F294": 0.983}}, {"atom": "Si165", "bonds_angstrom": {"H293": 1.46, "N287": 1.694, "N257": 1.711, "N252": 1.744}, "bond_angles_degrees": [98.0, 101.6, 105.8, 115.8, 116.7, 119.4]}], "end": [{"atom": "H293", "bonds_angstrom": {"H295": 0.745}}, {"atom": "F294", "bonds_angstrom": {"Si165": 1.599}}, {"atom": "H295", "bonds_angstrom": {"H293": 0.745}}, {"atom": "Si165", "bonds_angstrom": {"F294": 1.599, "N287": 1.669, "N257": 1.68, "N252": 1.742}, "bond_angles_degrees": [103.2, 103.2, 104.1, 104.8, 113.7, 125.7]}]}, "near_atoms_in_HSE06_angstrom": {"start": {"H295": [-0.49, -0.82, -1.26], "H293": [0.14, 0.27, 0.52], "F294": [0.47, -1.01, -1.23], "Si165": [1.34, 0.07, 1.32], "N284": [-0.88, 1.69, -1.62], "N236": [-1.93, -1.12, -1.44], "N239": [-2.53, 0.74, 0.57], "H170": [2.41, -0.93, -1.19], "N287": [2.81, 0.48, 0.57], "Si202": [0.46, 2.64, -1.09], "N247": [0.51, 2.83, 0.63], "N252": [0.94, 0.93, 2.78], "Si213": [-2.2, 1.98, -0.63], "N273": [-1.16, -1.05, 2.65], "Si212": [-0.06, 2.17, 2.19], "N257": [1.77, -1.51, 1.81], "Si234": [-3.19, -0.55, -0.31], "Si227": [-2.3, 0.33, 2.3], "Si191": [-2.09, -2.63, -0.53], "Si189": [0.53, -1.91, 2.91], "N169": [2.76, -1.61, -1.84], "N271": [-1.67, 1.98, 2.73], "Si214": [-2.05, -1.32, -3.2], "N243": [1.53, -0.19, -3.92], "H158": [-0.04, -2.54, -3.42], "Si210": [3.48, -2.05, 1.52], "Si233": [3.98, 0.57, 1.85]}, "top, those over 0.1 Å from the start": {"H295": [0.0, 0.0, 0.0], "H293": [-0.04, 0.7, 0.62], "F294": [0.66, -0.98, -0.22], "Si165": [1.34, -0.06, 1.25], "N252": [0.93, 0.88, 2.69], "N257": [1.85, -1.53, 1.94]}, "end, those over 0.1 Å from the start": {"H295": [-0.84, 0.74, 0.8], "H293": [-0.24, 1.1, 0.53], "F294": [0.6, -0.54, 0.02], "Si165": [1.49, -0.1, 1.28], "N239": [-2.66, 0.77, 0.58], "N252": [0.94, 0.87, 2.62], "N257": [1.91, -1.57, 1.98], "N169": [2.66, -1.64, -1.8], "Si210": [3.59, -2.1, 1.57]}}, "run_times": ["r²SCAN relaxation in our DFT code (292 atoms): 60 s on 16 vCPUs (AMD EPYC).", "r²SCAN single point with a search for lower states in our DFT code, 2 runs (292 atoms): 124 to 508 s each on 16 vCPUs (AMD EPYC, Intel Xeon).", "sketches of the reaction's routes from a model of springs: 3 s on 2 vCPUs (AMD EPYC).", "searches for saddles and their ends with a learned potential, and not DFT (294 atoms): 136 s on one shared H100.", "r²SCAN single point in our DFT code, 2 runs (294 atoms): 69 to 88 s each on 16 vCPUs (Intel Xeon 6975P-C).", "r²SCAN relaxation of a reaction's end in our DFT code, 3 runs (292 to 294 atoms): 130 to 309 s each on 16 vCPUs (AMD EPYC, Intel Xeon).", "r²SCAN elastic band in our DFT code (294 atoms): 2,595 s on 16 vCPUs (Intel Xeon).", "r²SCAN single point with a search for lower states in our DFT code, 3 runs (294 atoms): 12 to 13 s each on one H100.", "HSE06 relaxation in our DFT code (292 atoms): 520 s on 16 vCPUs (AMD EPYC).", "HSE06 single point with a search for lower states in our DFT code (292 atoms): 599 s on 32 vCPUs (AMD EPYC).", "HSE06 relaxation of a reaction's end in our DFT code, 3 runs (292 to 294 atoms): 17 to 22 s each on one H100.", "HSE06 elastic band in our DFT code (294 atoms): 130 s on one H100.", "HSE06 single point with a search for lower states in our DFT code, 4 runs (292 to 294 atoms): 39 to 44 s each on one H100.", "HISS single point with a search for lower states in our DFT code, 4 runs (292 to 294 atoms): 54 to 64 s each on one H100.", "HISS single point with a search for lower states in our DFT code (292 atoms): 620 s on 32 vCPUs (AMD EPYC).", "RPBE single point with a search for lower states in our DFT code, 3 runs (294 atoms): 11 to 18 s each on one H100.", "RPBE single point with a search for lower states in our DFT code, 2 runs (292 atoms): 113 to 320 s each on 16 vCPUs (AMD EPYC, Intel Xeon).", "r²SCAN+rVV10 single point with a search for lower states in our DFT code, 3 runs (294 atoms): 12 to 14 s each on one H100.", "r²SCAN+rVV10 single point with a search for lower states in our DFT code, 2 runs (292 atoms): 159 to 241 s each on 16 vCPUs (AMD EPYC, Intel Xeon).", "r²SCAN displacements of hydrogen in our DFT code, 3 runs (294 atoms): 791 to 954 s each on 16 vCPUs (Intel Xeon)."]}